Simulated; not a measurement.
{"formula": "YCuIn", "space_group": "P-62m", "property": "vacancy", "of": {"defect": "Cu vacancy", "site": ["Cu", "1a", 0, 0, 0], "charge": 0}, "method": {"name": "r²SCAN supercell, relaxed in a fixed cell", "program": "dft", "known_error": "In 25 pure metals the vacancy's energy was 0.3 eV from the measured one on average and up to 1.1 eV off; no alloy or metallic compound was checked, and of magnetic compounds only two oxides, whose O vacancies were 0.3 and 0.9 eV too high."}, "notes": ["It is in a supercell of 54 atoms that repeats every 10.8 Å.", "In the compound the chemical potential of Cu is at most its element's, and wherever it is lower, the vacancy costs less by as much.", "An element's sites are numbered in the order in which the structure lists them."], "values": {"formation_energy_with_its_atom_put_in_its_element_eV": 0.68, "the_same_with_no_atom_moved_eV": 0.77, "element_as": "fcc Cu (space group Fm-3m)", "change_of_net_moment_muB": 0.0}, "structure": {"cell": {"a": 7.488, "c": 3.878}, "sites": [["Y", "3f", 0.4096, 0, 0], ["Cu", "1a", 0, 0, 0], ["Cu", "2d", "1/3", "2/3", 0.5], ["In", "3g", 0.7449, 0, 0.5]], "relaxed_in": "r²SCAN", "starting_structure": "a calculated one from the Materials Project"}, "ground_state": {"method": "r²SCAN", "program": "dft", "energy_above_hull_meV_per_atom": 0, "magnetic_order": "none"}, "notes_on_the_results": {"notes": ["Of the sites that DFT relaxed, the cheapest is Cu1.", "Relaxing moves the nearest atoms: 6 In by 0.08 Å inwards; 3 Y by 0.06 Å outwards.", "A learned potential (PET-OMat) gave DFT its first guesses, and found no other low minimum by pushing the atoms around this vacancy. Also relaxed: Cu2, 0.31 eV higher (its largest move is In's 0.05 Å). That comparison is only on the relaxation's coarser k-points."]}, "run_times": {"this_property": ["The learned potential PET-OMat, relaxations of a supercell with a vacancy (53 atoms, 2 defect positions): 41 s on 16 vCPUs (AMD EPYC).", "r²SCAN relaxation in a fixed cell, 3 runs (3×3×3 k-mesh, 4 steps): from 34 s to 45 s (both of those: 53 atoms) on 16 vCPUs (AMD EPYC), summing to 1.9 min.", "r²SCAN single point, 8 runs: from 25 s (53 atoms, 3×3×3 k-mesh) to 6.4 min (53 atoms, 3×3×3 k-mesh, spin-polarised) on 16 vCPUs (AMD EPYC), summing to 18 min.", "r²SCAN single point (9 atoms, 162 k-points): 20 s on 4 vCPUs (AMD EPYC).", "Together these used 5.6 vCPU-hours.", "Its runs, timed or not, include those on the perfect crystal, but not any shared ones behind its element's energy."]}}